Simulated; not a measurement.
{"formula": "FrTiBr3", "space_group": "C2/m", "property": "effective masses", "method": {"name": "r²SCAN+U+rVV10 without spin–orbit coupling or phonons, as the bare bands' conductivity masses, averaged over each edge's carriers at 300 K", "program": "The DFT code and BoltzTraP2 26.3.1"}, "notes": ["A carrier's mass is the harmonic mean over directions.", "The distance to the next band is the least at one k-point, among the states within 0.1 eV of the edge.", "The masses are averaged over magnetic domains.", "The moments are held in their order, which a real crystal may have lost at 300 K. Another order, even of nearly the same energy, can halve or double a heavy mass.", "Values are capped at 50 mₑ. A heavier mass is only rough, and the interpolation's noise can make it far too light.", "These masses can depend strongly on the U, and with the same U two codes differed by a quarter in one of our tests. Real carriers in such a crystal may hop as small polarons, which are left out.", "The remaining notes are on the crystal's structure and ground state.", "The crystal's structure is within 0.1 Å of space group P6_3/mmc.", "Nearly all the compounds of Fr from which the hull is built are copies of like elements' compounds, so a missing competing phase is likelier than usual.", "In our tests on five chlorides and bromides, the gap in r²SCAN with a U was up to 1.5 eV too narrow.", "r²SCAN+U+rVV10 can choose the wrong magnetic order, or give one to a crystal that really has none.", "With a U, an order of the d orbitals can distort a crystal far more than it really does."], "caution": "Some of these results are doubtful; see the notes after them.", "values": {"electron_mass_mₑ": 26, "electron_masses_by_direction_mₑ": {"at 2° from c": 14, "at 2° from the normal to the bc plane": 37, "along b": "over 50"}, "electron_density_of_states_mass_mₑ": 15, "effective_density_of_conduction_states_at_300_K_per_cm3": 1.4e+21, "distance_to_the_next_conduction_band_of_its_spin_eV": 0.01, "hole_mass_mₑ": 16, "hole_masses_by_direction_mₑ": {"along a": 7.5, "along b": 22, "along c": "over 50"}, "hole_density_of_states_mass_mₑ": 11, "effective_density_of_valence_states_at_300_K_per_cm3": 8.9e+20, "distance_to_the_next_valence_band_of_its_spin_eV": 0.01}, "structure": {"cell": {"a": 13.28, "b": 7.641, "c": 6.511, "beta": 90.17}, "sites": [["Fr", "4i", 0.3331, 0, 0.2493], ["Ti", "2a", 0, 0, 0], ["Ti", "2c", 0, 0, 0.5], ["Br", "4i", 0.1634, 0, 0.7513], ["Br", "8j", 0.081, 0.2459, 0.2531]], "relaxed_in": "r²SCAN+U+rVV10 (U = 1.4 eV on Ti)", "starting_structure": "a guess, made by putting other elements into another crystal's structure, with its cell estimated from like compounds, by learned potentials and a fit to DFT's volumes"}, "ground_state": {"method": "r²SCAN+U+rVV10", "program": "dft", "energy_above_hull_meV_per_atom": 0, "magnetic_order": "antiferromagnetic", "kind_of_order_is_decided_in_this_method": false}, "notes_on_the_results": {"notes": ["Electrons: 14.0 mₑ at 2° from c, 37.1 at 2° from the normal to the bc plane and 68 along b, with a harmonic mean of 26.5. Their density-of-states mass, with all bands and valleys, is 14.7 mₑ. At the edge's own wavevector, the next band of its spin lies 0.15 eV higher. Among the states within 0.1 eV of the edge, that vertical distance falls to about 0.01 eV.", "Holes: 7.54 mₑ along a, 22.4 along b and 180 along c, with a harmonic mean of 16.4. Their density-of-states mass, with all bands and valleys, is 10.8 mₑ. At the edge's own wavevector, the next band of its spin lies 0.08 eV lower. Among the states within 0.1 eV of the edge, that vertical distance falls to about 0.01 eV.", "The magnetic cell is twice as large as the crystal's primitive cell. That folds the bands, so the next band can be the same one, brought from another wavevector.", "The remaining notes are on the crystal's structure and ground state.", "The crystal's relaxation began in space group P6_3/mmc with 10 atoms in the primitive cell, and didn't keep that symmetry.", "The magnetic order is undecided, since the lowest states are too close to rank with confidence.", "The gap depends on the order: in r²SCAN+U+rVV10 and on the same k-points, another state, with a net moment of 2.0 μB per formula unit, has a gap that is 0.11 eV narrower."], "on_the_method": {"known_error": "We have no test on magnets or on bands as narrow as its electrons' and holes', whose masses depend strongly on the functional and the U, and whose real carriers often hop as small polarons."}}, "run_times": {"this_property": ["r²SCAN+U+rVV10 single point with band energies, 7 runs (20 atoms, 72 k-points, spin-polarised): from 2.4 min (bands at 1 k-point) to 12 min (bands at 320 k-points) on 16 vCPUs (Intel Xeon), summing to 39 min.", "BoltzTraP2, band interpolation and Boltzmann transport (20 atoms, 14 bands, 701 irreducible k-points): 22 s on 4 vCPUs (Intel Xeon).", "Together these used 11 vCPU-hours."]}}